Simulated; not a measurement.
{"title": "Dissociative adsorption, on bare TiN(100): SiH₃(NiPr₂) dissociates at its bond to NiPr₂", "sort": "dissociative adsorption", "process": "Steps of this sort occur in chemical vapour and atomic layer deposition. These molecules and this surface are one of many combinations that were calculated for comparison, and need not be a working process.", "equation": "SiH₃(NiPr₂) → SiH₃* + NiPr₂*", "notation": "A star marks what is bound to the surface. NiPr₂ is diisopropylamido.", "surface": "bare TiN(100)", "molecules": ["SiH₃(NiPr₂), (diisopropylamino)silane (DIPAS)"], "series": [{"series": "on several surfaces: SiH₃(NiPr₂) dissociates at its bond to NiPr₂", "what_changes": "the surface", "here": "bare TiN(100)"}, {"series": "on bare TiN(100): SiH₃L dissociates at its bond to L", "what_changes": "the ligand L", "here": "NiPr₂"}], "method": {"slab": "The slab was cut from the bulk crystal, with 4 atomic layers. The lowest 2 are held at the bulk's places. The cell has r²SCAN+rVV10's own lattice constants. For this record DFT relaxed all but the 52 held atoms of the slab's 104 (Ti₅₂N₅₂), in a periodic cell of 10.77 by 10.77 Å at 90° (1.16 nm²) that is 25 Å high.", "dft": "Plane-wave PAW DFT in our DFT code, with a cutoff of 510 eV (around which the plane waves fade out), a 3×3 mesh of k-points centred on Γ, Gaussian smearing of 0.2 eV and a dipole correction. Each gas is one molecule in a box, at the same cutoff. Structures were converged on r²SCAN+rVV10's own forces, to 0.03 eV/Å unless a doubt says otherwise, by our optimiser, in which a learned potential only chooses the next point. Each energy is then a single point with a search for lower electronic states, magnetic ones included. The values in rev-vdW-DF2 and RPBE are such single points on r²SCAN+rVV10's structures, and not those methods' own minima or saddles. RPBE has no dispersion term, so can put a state that dispersion binds, as it does a large adsorbed molecule, far too high.", "search": "Paths were searched with the potential PET-MAD (PET-MAD-S 1.6, learned from r²SCAN without spin), with D3(BJ) added. From 4 choices of reacting atoms it relaxed 197 poses with the bonds half made, tried to climb from 34 of them to saddles, and drove the bonds from 20 other starts, and found 23 paths, repeats included. The choices were of these sorts: with the molecule's Si brought to an N atom bonded to five Ti, and its N to a Ti atom bonded to five N; over one Ti atom; with the molecule's Si brought to a Ti atom bonded to five N, and its N to a Ti atom bonded to five N; with only the ligand brought to a Ti atom bonded to five N. A second learned potential made 192 further searches for saddles and relaxed 200 poses of the adsorbed gas. The path that is given began as the second potential's proposal. 6 of the lowest paths were then tried in DFT. The record gives one that runs downhill from the gas if there is one, and otherwise the lowest, preferring those without side reactions. Each saddle has a negative curvature in DFT, and was followed down on both sides. A lower path, or another reaction altogether, may exist. Any barrier between the gas and the path's start wasn't searched for in DFT.", "zero_point_terms": "They are harmonic, from the vibrations of 15 atoms at and around the reacting bonds, with all the others held. Each is for r²SCAN+rVV10's own states, and needn't suit a method whose value is between others. None is given for a value whose free molecule isn't wholly among those atoms.", "warnings": "The optimiser's points go through the program's interface for dynamics, which can warn of a trajectory's energy whenever the search jumps to an unrelated structure. A real change of electronic state at a given structure shows against its single point, and is then listed as a doubt."}, "known_errors": ["This sort of step missed our check against measurements. Against 10 barriers from the gas to the dissociation of H₂, CH₄ and NH₃ on elemental metals, derived from experiments, r²SCAN+rVV10 was off by 0.34 eV on average (55% of their mean size), and too low in 9. Of 24 differences over 0.3 eV between those cases, r²SCAN+rVV10 had the right sign in 24, and was off by 0.26 eV (35%) on average. Most of the references are for a rigid face, where ours relaxes. That of H₂ on Ru is on the way in from the gas, where ours is a later saddle. No precursor was checked.", "In 97 random steps of this kind, searched with one potential, a second search with twice the tries found a path more than 0.1 eV lower, or one with no barrier, in 16, where barriers averaged 0.9 eV. Three slower ones hadn't ended, and neither search can find a mechanism that wasn't among its routes.", "On our structures, mostly of non-metals, VASP's single points repeated 133 of r²SCAN+rVV10's barriers to 0.008 eV on average (1% of their mean size), and 159 reaction energies to 0.012 eV (1%). A finer k-mesh moved such values by under 0.01 eV on average (under 1%), and by 0.17 eV at most.", "Reactions weren't tested so.", "Energies are electronic ones, extrapolated to no smearing, with no zero-point, thermal or entropy terms and no spin–orbit coupling. They hold for this slab and coverage, and the slab's size wasn't varied for this case."], "doubts": ["Some of these results are doubtful; see the notes after them."], "reacting_bonds": {"site_and_mechanism": "with only the ligand brought to a Ti atom bonded to five N", "bonds_to_break": ["Si105–N112"], "pairs_that_the_search_drew_together": ["N112–Ti90"]}, "outcome": "One saddle was found on the path.", "values": [{"quantity": "barrier", "definition": "The energy of the saddle less that of the path's start.", "eV": {"r²SCAN+rVV10": 1.35, "rev-vdW-DF2": 1.27, "RPBE": 1.38}, "agreement": "The slab's 2 methods with dispersion span 0.08 eV, or 6% of r²SCAN+rVV10's value.", "zero_point_term_to_add_eV": {"r²SCAN+rVV10": -0.08}}, {"quantity": "saddle's energy from the gas", "definition": "The energy of the saddle less that of the reactants apart. It's negative where the saddle lies below the gas's level.", "eV": {"rev-vdW-DF2": -0.07, "RPBE": 1.73}}, {"quantity": "reverse barrier", "definition": "The energy of the saddle less that of the path's end.", "eV": {"r²SCAN+rVV10": 0.01, "rev-vdW-DF2": 0.01, "RPBE": 0.06}, "agreement": "The slab's 2 methods with dispersion span 0.00 eV.", "zero_point_term_to_add_eV": {"r²SCAN+rVV10": 0.0}}, {"quantity": "largest rise", "definition": "Each method's own largest rise from one state to a later one, between the reactants and the products, among the states that it calculated. In r²SCAN+rVV10 it's from the path's start to the saddle.", "eV": {"r²SCAN+rVV10": 1.35, "rev-vdW-DF2": 1.27, "RPBE": 1.73}, "agreement": "The slab's 2 methods with dispersion span 0.08 eV, or 6% of r²SCAN+rVV10's value.", "zero_point_term_to_add_eV": {"r²SCAN+rVV10": -0.08}}, {"quantity": "adsorption energy", "definition": "The energy of the path's start less that of the reactants apart. It's negative where the gas binds, before it reacts. Only places near the reacting sites were searched.", "eV": {"r²SCAN+rVV10": -1.69, "rev-vdW-DF2": -1.34}}, {"quantity": "reaction energy", "definition": "The energy of the path's end less that of the reactants apart. It's negative where the step releases energy. The product is the minimum in which this path ends, and may not be the lowest.", "eV": {"rev-vdW-DF2": -0.08, "RPBE": 1.67}}, {"quantity": "reaction energy to the lowest product found", "definition": "The same equation's energy, to the lowest product of a separate search over sites and conformers, which a learned potential proposed and DFT relaxed. No path to that product was calculated. This case's series take this value. Its route or site, before it relaxed: over one Ti atom. In it Ti82 is bonded to N69, N94, N104, N103 and N95; Si105 is bonded to H107, H106, H108, Ti81 and Ti80; N112 is bonded to C113, C110 and Ti91.", "eV": {"r²SCAN+rVV10": -1.3, "rev-vdW-DF2": -0.95, "RPBE": 0.62}, "agreement": "The slab's 2 methods with dispersion agree on the sign, and span 0.35 eV, or 27% of r²SCAN+rVV10's value. RPBE, without dispersion, has the opposite sign to r²SCAN+rVV10."}], "notes": ["No rate is given, since the barrier or the vibrations that were calculated don't support one.", "rev-vdW-DF2's values are less sure, since the program warned of the path's start, the saddle and the path's end (density in vacuum).", "RPBE's values are less sure, since the program warned of the path's start, the saddle and the path's end (density in vacuum)."], "states": {"about": "All of these are r²SCAN+rVV10's, unless a key names another method. An atom's number is its place in the cell, and a bonded neighbour is any atom within about 1.3 times the sum of the covalent radii, which at a saddle can be a mere contact. Energies count from the surface before the step, with any arriving gas far away. An imaginary wavenumber is from DFT's curvature along a direction that the optimiser's model gave, so its size is a lower limit. Stiff vibrations are the harmonic ones above 1300 cm⁻¹, of the atoms around the reacting bonds alone. Where a molecule has no bound empty level, its LUMO is a state of its box. A d band's centre is taken from 10 eV below the Fermi level to 5 eV above. The dipole is the whole cell's, and is positive where its positive end is on top.", "in_order": [{"state": "the surface before the step", "is": "a minimum", "bonded_neighbours_Å": {"Ti90": "N77 2.00, N99 2.12, N100 2.12, N98 2.12, N103 2.12"}, "bader_charges_e": {"Ti90": 1.84}, "work_function_eV": 2.79, "d_band_centres_from_the_fermi_level_eV": {"Ti90": 0.6}, "dipole_e_Å": -0.14}, {"state": "the arriving gas", "is": "a molecule of SiC₆H₁₇N", "lengths_Å": {"Si105–N112": 1.72}, "stiff_vibrations_per_cm": [1373, 1407, 2146, 2210, 2216, 3000, 3028], "bonded_neighbours_Å": {"Si105": "H107 1.48, H108 1.48, H106 1.49, N112 1.72", "N112": "C110 1.47, C113 1.47, Si105 1.72"}, "bader_charges_e": {"Si105": 2.9, "N112": -1.54}, "homo_lumo_gap_eV": {"r²SCAN+rVV10": 4.97}}, {"state": "the path's start", "is": "a minimum", "energy_eV": -1.69, "lengths_Å": {"Si105–N112": 1.77, "N112–Ti90": 2.99}, "stiff_vibrations_per_cm": [1314, 1387, 1413, 1522, 1558, 1901, 3048, 3081], "bonded_neighbours_Å": {"Ti90": "N100 2.02, N77 2.03, N103 2.11, N99 2.13, N98 2.22", "Si105": "H107 1.54, H106 1.62, H108 1.63, N98 1.76, N112 1.77", "N112": "C110 1.49, C113 1.50, Si105 1.77"}, "bader_charges_e": {"Ti90": 1.83, "Si105": 2.97, "N112": -1.48, "sum over the atoms from the gas": 0.08}, "work_function_eV": 2.67, "dipole_e_Å": -0.09, "other_bonds_since_the_reactants": "Ti81–H106, Ti85–H108 and N98–Si105 formed"}, {"state": "the saddle", "is": "a saddle", "lengths_Å": {"Si105–N112": 2.7, "N112–Ti90": 2.12}, "imaginary_wavenumber_per_cm": 69, "stiff_vibrations_per_cm": [1308, 1362, 1792, 2146, 2281, 2945, 2964], "bonded_neighbours_Å": {"Ti90": "N100 2.01, N103 2.05, N112 2.12, N99 2.22, N98 2.26, N77 2.28", "Si105": "H106 1.47, H108 1.49, H107 1.56, N98 1.73, Ti89 2.73", "N112": "C113 1.49, C110 1.49, Ti90 2.12"}, "bader_charges_e": {"Ti90": 1.98, "Si105": 2.86, "N112": -1.16, "sum over the atoms from the gas": 0.11}, "work_function_eV": 2.77, "dipole_e_Å": -0.15, "other_bonds_since_the_reactants": "Ti89–Si105, Ti89–H107 and N98–Si105 formed"}, {"state": "the path's end", "is": "a minimum", "lengths_Å": {"Si105–N112": 2.96, "N112–Ti90": 2.07}, "stiff_vibrations_per_cm": [1306, 1360, 1869, 2168, 2268, 2940, 2956], "bonded_neighbours_Å": {"Ti90": "N100 2.01, N103 2.05, N112 2.07, N99 2.22, N98 2.28, N77 2.35", "Si105": "H106 1.47, H108 1.49, H107 1.55, N98 1.72, Ti89 2.69", "N112": "C113 1.48, C110 1.49, Ti90 2.07"}, "bader_charges_e": {"Ti90": 1.99, "Si105": 2.87, "N112": -1.15, "sum over the atoms from the gas": 0.14}, "work_function_eV": 2.73, "dipole_e_Å": -0.12, "other_bonds_since_the_reactants": "Ti87–H119, Ti89–Si105, Ti89–H107 and N98–Si105 formed"}]}, "structures": {"about": "Positions in Å of the reacting groups and the atoms that hold them, with the vacuum along +z. The slab is periodic in its plane, so two bonded atoms may be printed a cell apart. The minima and saddles are r²SCAN+rVV10's.", "the path's start": "N77 5.80 3.31 10.24; Ti81 8.37 1.67 12.30; Ti85 4.05 0.81 12.30; Ti87 3.29 4.97 12.23; Ti89 6.65 -0.94 12.26; Ti90 5.79 3.43 12.27; N98 6.21 1.25 12.39; N99 3.72 2.91 12.37; N100 5.38 5.40 12.40; N103 7.87 3.74 12.35; Si105 6.20 1.18 14.15; H106 7.78 1.54 14.20; H107 6.53 -0.28 14.52; H108 4.63 0.78 14.17; C109 4.13 4.35 15.64; C110 4.44 2.86 15.55; C111 4.05 2.13 16.84; N112 5.84 2.60 15.14; C113 6.82 3.13 16.14; C114 7.56 2.03 16.91; C115 7.79 4.15 15.56; H116 4.59 4.84 16.51; H117 4.49 4.88 14.75; H118 3.05 4.50 15.72; H119 3.81 2.47 14.75; H120 4.20 1.06 16.73; H121 2.99 2.30 17.06; H122 4.62 2.48 17.70; H123 6.21 3.66 16.87; H124 8.12 2.47 17.73; H125 8.26 1.50 16.27; H126 6.85 1.31 17.32; H127 7.25 4.95 15.05; H128 8.37 4.60 16.37; H129 8.47 3.69 14.85", "the saddle": "N77 5.80 3.31 10.29; Ti81 8.39 1.67 12.23; Ti85 4.03 0.83 12.25; Ti87 3.29 4.97 12.22; Ti89 6.64 -0.96 12.27; Ti90 5.85 3.47 12.57; N98 6.23 1.25 12.57; N99 3.72 2.89 12.34; N100 5.38 5.41 12.37; N103 7.87 3.73 12.34; Si105 6.11 0.85 14.24; H106 7.16 1.23 15.21; H107 6.43 -0.68 14.23; H108 4.69 0.78 14.71; C109 4.42 5.39 15.78; C110 4.43 4.02 15.11; C111 3.52 3.02 15.84; N112 5.76 3.50 14.69; C113 6.78 3.87 15.71; C114 6.56 3.21 17.08; C115 8.25 3.70 15.32; H116 4.78 5.38 16.81; H117 5.02 6.11 15.22; H118 3.39 5.76 15.80; H119 3.87 4.18 14.18; H120 3.99 2.58 16.72; H121 3.23 2.21 15.18; H122 2.60 3.53 16.16; H123 6.69 4.95 15.89; H124 7.33 3.54 17.77; H125 6.60 2.12 17.02; H126 5.60 3.49 17.51; H127 8.54 4.41 14.54; H128 8.86 3.91 16.20; H129 8.51 2.70 14.97", "the path's end": "N77 5.80 3.31 10.29; Ti81 8.39 1.67 12.24; Ti85 4.03 0.83 12.25; Ti87 3.29 4.97 12.22; Ti89 6.65 -0.97 12.26; Ti90 5.85 3.49 12.64; N98 6.23 1.24 12.60; N99 3.72 2.89 12.35; N100 5.38 5.42 12.35; N103 7.86 3.73 12.35; Si105 6.16 0.76 14.25; H106 7.21 1.24 15.18; H107 6.49 -0.75 14.25; H108 4.78 0.76 14.82; C109 4.40 5.51 15.83; C110 4.42 4.16 15.12; C111 3.51 3.14 15.80; N112 5.76 3.66 14.70; C113 6.77 3.99 15.74; C114 6.53 3.27 17.08; C115 8.23 3.82 15.34; H116 4.75 5.46 16.87; H117 5.01 6.25 15.30; H118 3.37 5.88 15.85; H119 3.88 4.35 14.18; H120 3.92 2.75 16.73; H121 3.32 2.29 15.14; H122 2.54 3.61 16.03; H123 6.68 5.06 15.96; H124 7.32 3.52 17.78; H125 6.52 2.18 16.96; H126 5.59 3.56 17.54; H127 8.52 4.53 14.57; H128 8.85 4.02 16.22; H129 8.48 2.81 14.99"}, "notes_on_the_results": {"doubts": ["The program warned of the electronic state or energy of the path's start (density in vacuum).", "The program warned of the electronic state or energy of the saddle (density in vacuum).", "The program warned of the electronic state or energy of the path's end (density in vacuum)."]}, "run_times": ["search for the step's paths with the learned potential PET-MAD and D3(BJ) (129 atoms): 5,297 s on 16 vCPUs (AMD EPYC).", "first guesses at the step's saddles with the learned potential PET-MAD and D3(BJ) (129 atoms): 497 s on 16 vCPUs (AMD EPYC).", "searches for saddles and their ends with a learned potential, and not DFT, 3 runs (129 atoms): 41 to 564 s each on one shared H100.", "turning groups about their bonds, with no energies: 4 s on 4 vCPUs (AMD EPYC).", "relaxations with a learned potential, and not DFT, 2 runs (129 atoms): 34 to 60 s each on one shared H100.", "checks of the proposed structures with the learned potential PET-MAD and D3(BJ), 2 runs (129 atoms): 23 to 139 s each on 8 vCPUs (AMD EPYC).", "r²SCAN+rVV10 relaxation in our DFT code, with the learned potential PET-MAD choosing the steps, 9 runs (104 to 129 atoms): 171 to 999 s each on 16 vCPUs (AMD EPYC, Intel Xeon).", "r²SCAN+rVV10 single point in our DFT code, with a search for lower electronic states, 12 runs (104 to 129 atoms): 656 to 2,701 s each on 16 vCPUs (AMD EPYC, AMD EPYC 9755, Intel Xeon, Intel Xeon 6975P-C).", "r²SCAN+rVV10 relaxation of a molecule in our DFT code, with the learned potential PET-MAD choosing the steps (25 atoms): 37 s on 8 vCPUs (AMD EPYC).", "r²SCAN+rVV10 single point of a molecule in our DFT code, with a search for lower electronic states (25 atoms): 50 s on 8 vCPUs (AMD EPYC).", "r²SCAN+rVV10 search for saddles and their ends in our DFT code, with the learned potential PET-MAD choosing the steps (129 atoms): 4,275 s on 16 vCPUs (AMD EPYC).", "search for the lowest product with the learned potential PET-MAD and D3(BJ) (129 atoms): 697 s on 16 vCPUs (AMD EPYC).", "rev-vdW-DF2 single point in our DFT code, with a search for lower electronic states, 2 runs (104 to 129 atoms): 421 to 604 s each on 16 vCPUs (AMD EPYC).", "RPBE single point in our DFT code, with a search for lower electronic states, 2 runs (104 to 129 atoms): 472 to 792 s each on 16 vCPUs (AMD EPYC, Intel Xeon).", "rev-vdW-DF2 single point of a molecule in our DFT code, with a search for lower electronic states (25 atoms): 27 s on 8 vCPUs (AMD EPYC).", "RPBE single point of a molecule in our DFT code, with a search for lower electronic states (25 atoms): 16 s on 8 vCPUs (AMD EPYC).", "rev-vdW-DF2 single points on 3 structures in our DFT code, with a search for lower electronic states (129 atoms): 1,700 s on 16 vCPUs (Intel Xeon 6975P-C).", "RPBE single points on 3 structures in our DFT code, with a search for lower electronic states (129 atoms): 2,112 s on 16 vCPUs (AMD EPYC).", "r²SCAN+rVV10 force constants by finite differences in our DFT code, 4 runs (104 to 129 atoms): 1,128 to 4,636 s each on 16 vCPUs (AMD EPYC, Intel Xeon).", "r²SCAN+rVV10 force constants by finite differences in our DFT code (25 atoms): 372 s on 8 vCPUs (AMD EPYC)."]}